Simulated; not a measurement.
{"compound": "Ga(CNtBu)(tBu)3", "formula": "C17H36GaN", "g_per_mol": 324.2, "ligands_with_charges_guessed_from_their_bond_lengths": {"CNtBu": "CC(C)(C)[N+]#[C-], bound by 1 C", "tBu": "C[C-](C)C, bound by 1 C"}, "crystal": "The start is a measured structure (at 140 K, Nicholas B. Kingsley et al., 2012, doi:10.1021/ic202427z; COD 4328412). As it's used here, it's in P2_1/c and is made of molecules, with 8 C17H36GaN in a primitive cell.", "method": "Plane-wave PAW DFT in VASP 6.6.1, at 520 eV, without spin–orbit coupling. rev-vdW-DF2 relaxed the crystal, with its cell and in its starting symmetry unless a mode at Γ proved clearly unstable, and the free molecule. r²SCAN-D4, r²SCAN+rVV10 and, in all but the dearest crystals, PBE0-D4 are single points on those structures. The compound is taken to stay this crystal and to evaporate whole: melting, other crystal forms, the loss of a ligand and decomposition weren't calculated, so a value doesn't show that it can be sublimed. Each molecule is in a cube that keeps it over 9 Å from its images, with a dipole correction. The crystal's k-mesh is 2×1×1 for its energies, in a primitive cell of 12.1×16.2×20.8 Å, and repeats over at least 10.5 Å for its relaxation. PBE0's exact exchange is cut off at 7 Å in both phases. No larger or smaller molecule was tried in the vapour. Its vibrations weren't calculated, so it has no vapour pressure, and the crystal's stability is untested.", "known_errors": ["In a check against measurements, rev-vdW-DF2 met our marks for enthalpies and temperatures, but missed our mark for changes between like compounds. They're mostly halides, carbonyls, cyclopentadienyls and β-diketonates, with no amide or alkoxide. Some vibrations, single points and gases' shapes were redone after its first scores.", "On 69 measured crystals the enthalpy's mean error was 13% in rev-vdW-DF2, 13% in r²SCAN-D4, 19% in r²SCAN+rVV10 and 11% in PBE0-D4, with biases of +8%, +3%, +17% and +3%. Part of that is the measurements', as two of one compound differ by 13% on average, in the 39 that have several. In rev-vdW-DF2 the change between 92 like pairs was off by 14 kJ/mol (81% of its mean size), with the right sign in 40 of the 53 changes of 10 kJ/mol or more.", "On 29, the kelvins at which a measured pressure is reached were off by 8%, 12%, 8% and 12%, in that order of methods, and the pressures by a mean 1.0, 1.6, 1.0 and 1.7 powers of ten. For the 16 metal-organics, hypothetical packings included, log10 of the calculated pressure over the measured one averaged +1.2, +1.9, +0.1 and +2.4, and 9 M(acac)3's entropies of sublimation were 12 to 20% too high, which r²SCAN+rVV10's high enthalpies offset.", "Hypothetical packings were off by 24% in 25 enthalpies and 15% in 6 temperatures, in rev-vdW-DF2. The worst temperature, ZrBr4's, was off by -44%.", "A second DFT program, our DFT code, repeated 44 early crystals' static energies on the same structures. It differed by a mean 1.5% in r²SCAN+rVV10, but was always lower in rev-vdW-DF2: by 4 to 7% for compounds with carbon, and by up to 18% for halides.", "In small crystals, 680 eV (six tested) or finer grids (five) moved the static energies by 0.6% at most. Another 3 Å on the least vacuum and the mesh's least repeat (eleven) moved them by up to 0.3%, or 2% in SbI3. A larger cell for the vibrations moved six crystals' entropies by up to 1.6%, and their lowest optical modes by up to 7%, but in 39 whose first cell had forces of over 0.04 eV/Å it moved the entropy by up to 6%, and in 17 of those a low mode by 10 to 58%. ", "For a random 30 early molecules of over 35 atoms, a longer search of the gas's shapes, from another seed, gained at most 0.6 kJ/mol (0.3% of the static energy). "], "spin": {"net_unpaired_electrons": "0", "about": "No other spin of the crystal's own molecule was calculated."}, "sublimation": [{"change": "Ga(CNtBu)(tBu)3, crystal → Ga(CNtBu)(tBu)3, gas", "static_energy_kJ_per_mol": {"rev-vdW-DF2": 115.5, "r²SCAN-D4": 103.5, "r²SCAN+rVV10": 117.6, "PBE0-D4": 98.0, "range": "19.6 kJ/mol, 18% of their mean size"}, "enthalpy_at_298_K_kJ_per_mol_guessed_as_2RT_less": {"rev-vdW-DF2": 110.6, "r²SCAN-D4": 98.5, "r²SCAN+rVV10": 112.6, "PBE0-D4": 93.1, "range": "19.5 kJ/mol, 19% of their mean size"}}], "parts_of_the_first_static_energy_kJ_per_mol": {"parting_the_rigid_molecules_in_rev-vdW-DF2": 117.8, "their_relaxing_in_the_gas_in_rev-vdW-DF2": -2.3, "the_D4_term_of_r²SCAN-D4": 67.0, "the_D4_term_of_PBE0-D4": 102.8}, "in_rev-vdW-DF2": {"mean_bonds_Å": {"measured": {"Ga–C": 2.068}, "relaxed_crystal": {"Ga–C": 2.068}, "gas": {"Ga–C": 2.07}}, "crystal": {"density_g_per_cm3": 1.106, "short_contacts_between_molecules_Å": {"H···H": 2.18, "C···H": 2.84, "C···C": 3.69}, "space_group": "P2_1/c", "hall_symbol": "-P 2ybc", "cell_Å_and_degrees": [16.167, 12.088, 20.754, 90.0, 106.237, 90.0], "fractional_sites": "Ga 0.7511 0.7513 0.7446; Ga 0.7499 0.2515 0.5057; N 0.5884 0.7494 0.8098; N 0.9125 0.2467 0.4405; C 0.6504 0.7511 0.7915; C 0.5363 0.7447 0.9079; C 0.4605 0.6417 0.8013; C 0.4582 0.8511 0.8034; C 0.8769 0.9253 0.7408; C 0.7576 0.9855 0.7877; C 0.8760 0.8688 0.8558; C 0.6436 0.8794 0.6287; C 0.7354 0.7306 0.6016; C 0.5999 0.6840 0.6310; C 0.8309 0.5884 0.8512; C 0.8905 0.5938 0.7526; C 0.7476 0.5062 0.7432; C 0.5102 0.7467 0.8309; C 0.8190 0.8904 0.7845; C 0.6777 0.7618 0.6463; C 0.8079 0.6014 0.7748; C 0.8510 0.2499 0.4595; C 0.9608 0.2472 0.3408; C 0.0442 0.3447 0.4471; C 0.0372 0.1354 0.4438; C 0.8938 0.1548 0.6149; C 0.8662 0.3535 0.6286; C 0.7623 0.2125 0.6467; C 0.6639 0.1104 0.3888; C 0.5992 0.1061 0.4845; C 0.7374 0.0076 0.4925; C 0.7598 0.4914 0.4783; C 0.6357 0.3936 0.4021; C 0.6354 0.4330 0.5197; C 0.9893 0.2434 0.4178; C 0.8229 0.2427 0.6041; C 0.6842 0.1110 0.4655; C 0.6924 0.4008 0.4746; H 0.5749 0.6708 0.9274; H 0.5736 0.8191 0.9287; H 0.4776 0.7427 0.9248; H 0.4987 0.5671 0.8203; H 0.4438 0.6423 0.7461; H 0.4005 0.6383 0.8164; H 0.4942 0.9264 0.8241; H 0.4418 0.8537 0.7483; H 0.3978 0.8498 0.8181; H 0.8401 0.9442 0.6887; H 0.9247 0.8608 0.7393; H 0.9141 0.0010 0.7613; H 0.7152 0.9646 0.8194; H 0.7946 0.0604 0.8101; H 0.7164 0.0093 0.7379; H 0.9263 0.8067 0.8570; H 0.9096 0.9463 0.8776; H 0.8381 0.8409 0.8895; H 0.6060 0.8845 0.5751; H 0.6003 0.9053 0.6588; H 0.6958 0.9409 0.6366; H 0.7581 0.6443 0.6096; H 0.7925 0.7849 0.6106; H 0.6996 0.7386 0.5476; H 0.5632 0.6897 0.5771; H 0.6177 0.5965 0.6412; H 0.5548 0.7061 0.6603; H 0.8803 0.6480 0.8776; H 0.8569 0.5041 0.8660; H 0.7744 0.5985 0.8706; H 0.9356 0.6615 0.7737; H 0.8773 0.5962 0.6974; H 0.9253 0.5151 0.7697; H 0.7318 0.5066 0.6879; H 0.6865 0.5091 0.7571; H 0.7782 0.4250 0.7604; H 0.9238 0.3229 0.3228; H 0.9211 0.1747 0.3199; H 0.0184 0.2471 0.3226; H 0.0096 0.4220 0.4287; H 0.0618 0.3440 0.5023; H 0.1038 0.3427 0.4313; H 0.0558 0.1325 0.4990; H 0.9972 0.0628 0.4237; H 0.0962 0.1316 0.4272; H 0.8685 0.0717 0.5991; H 0.9416 0.1750 0.5877; H 0.9292 0.1495 0.6689; H 0.8192 0.4204 0.6262; H 0.9104 0.3799 0.5994; H 0.9053 0.3469 0.6818; H 0.7103 0.2741 0.6413; H 0.7981 0.2090 0.7008; H 0.7320 0.1308 0.6331; H 0.6319 0.0313 0.3683; H 0.6201 0.1781 0.3656; H 0.7223 0.1173 0.3714; H 0.5617 0.0310 0.4631; H 0.5575 0.1779 0.4651; H 0.6096 0.1022 0.5393; H 0.8003 0.0079 0.4814; H 0.7028 0.9318 0.4691; H 0.7492 0.9984 0.5471; H 0.8016 0.4730 0.4457; H 0.8016 0.5038 0.5296; H 0.7278 0.5720 0.4612; H 0.6726 0.3680 0.3672; H 0.6072 0.4761 0.3851; H 0.5817 0.3357 0.3968; H 0.6031 0.5137 0.5039; H 0.6727 0.4418 0.5728; H 0.5839 0.3718 0.5171"}, "gas": {"Ga(CNtBu)(tBu)3": {"search": "The learned potential OrbMol-v2 relaxed 32 shaken starts, with any groups turned, and no other isomer tried. DFT relaxed the shape that it has in the crystal's start, and the potential's lowest. They ended within 0.3 kJ/mol.", "ligand_atoms_at_bonding_distance": "Ga has 4 C", "dipole_D": 7.61, "structure_Å": "Ga -0.525 -0.478 0.519; N 1.437 1.307 -1.418; C 0.738 0.671 -0.729; C 2.007 3.571 -1.987; C 1.971 1.725 -3.724; C 3.749 1.731 -1.917; C 0.210 -2.432 2.560; C 2.114 -1.743 1.095; C 1.299 -0.212 2.864; C -0.332 -2.877 -1.243; C -2.568 -2.421 -0.244; C -1.728 -1.044 -2.152; C -0.978 2.249 1.641; C -2.493 0.443 2.471; C -2.810 1.413 0.199; C 2.298 2.091 -2.269; C 0.859 -1.250 1.826; C -1.322 -1.772 -0.864; C -1.764 0.995 1.238; H 0.957 3.811 -2.209; H 2.208 3.815 -0.934; H 2.653 4.194 -2.622; H 2.614 2.311 -4.396; H 0.920 1.951 -3.955; H 2.151 0.656 -3.907; H 3.964 1.965 -0.865; H 3.938 0.662 -2.087; H 4.430 2.315 -2.554; H -0.086 -3.240 1.871; H -0.687 -2.128 3.125; H 0.923 -2.871 3.290; H 2.644 -0.918 0.589; H 2.827 -2.189 1.821; H 1.893 -2.512 0.340; H 0.460 0.151 3.478; H 2.041 -0.660 3.558; H 1.779 0.664 2.396; H -0.792 -3.562 -1.986; H 0.587 -2.472 -1.701; H -0.034 -3.491 -0.379; H -3.344 -1.681 0.008; H -2.329 -2.981 0.676; H -3.023 -3.142 -0.956; H -2.189 -1.759 -2.865; H -2.459 -0.241 -1.976; H -0.856 -0.599 -2.663; H -0.213 2.044 2.405; H -1.667 3.012 2.060; H -0.473 2.712 0.776; H -3.096 -0.450 2.232; H -3.186 1.205 2.884; H -1.795 0.167 3.279; H -3.462 0.578 -0.102; H -2.347 1.825 -0.714; H -3.467 2.205 0.617"}}}, "run_times": ["r²SCAN single point on a molecule, to choose its spin, in VASP (55 atoms): 76 s on 16 vCPUs (AMD EPYC).", "rev-vdW-DF2 relaxation of a crystal and its cell in VASP (440 atoms): 4,623 s on 32 vCPUs (AMD EPYC).", "single points on a crystal, up to r²SCAN+rVV10, in VASP (440 atoms): 2,968 s on 32 vCPUs (Intel Xeon).", "single points on a crystal, up to PBE0, in VASP (440 atoms): 12,304 s on 32 vCPUs (Intel Xeon).", "rev-vdW-DF2 single point on a molecule in its crystal's shape, in VASP, 2 runs (55 atoms): 110 to 158 s each on 16 vCPUs (AMD EPYC).", "a search of a molecule's shapes, with the learned potential OrbMol-v2 (55 atoms): 191 s on 8 vCPUs (AMD EPYC).", "rev-vdW-DF2 relaxation of a molecule in VASP, 2 runs (55 atoms): 536 to 570 s each on 16 vCPUs (AMD EPYC).", "single points on a molecule, up to r²SCAN+rVV10, in VASP (55 atoms): 485 s on 16 vCPUs (AMD EPYC).", "single points on a molecule, up to PBE0, in VASP (55 atoms): 348 s on 16 vCPUs (AMD EPYC)."]}